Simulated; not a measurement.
{"formula": "TlSb4F13", "space_group": "I-4", "property": "Seebeck coefficient against doping and temperature", "of": {"carriers": "electrons"}, "method": {"name": "Boltzmann equation at a constant relaxation time, on r²SCAN's bands with spin–orbit coupling", "program": "The DFT code and BoltzTraP2 26.3.1", "known_error": "In our only tests with gaps over 1 eV in r²SCAN, on three oxides and TiCoSb, whose gaps reach 2.2 eV, it fell short of all 14 measured coefficients, typically by a third."}, "notes": ["BoltzTraP2 interpolated the bands from 69 k-points that symmetry leaves distinct, and misses further points near the edges by about 1 meV.", "Each mass is that of one parabolic band with as many electrons and the same conductivity or Seebeck coefficient.", "The values without an axis are for grains of all orientations side by side.", "While one sign of carrier conducts, the coefficient depends on how the relaxation time changes with energy, and not on its length. The second set of values has scattering in proportion to the density of states, which in doped crystals missed measurements by more, nearly always falling short, and sometimes had the wrong sign.", "Doping only moves the Fermi level in the static crystal's bands, which is crude at 10²¹ per cm³. Phonon drag and polarons are left out, and whether the crystal can be so doped or so heated isn't calculated.", "The remaining notes are on the crystal's structure and ground state.", "Without spin–orbit coupling, the gap in r²SCAN of a halide of Tl or Pb is typically about 10% too narrow."], "values": {"net_doping_per_cm3": [1e+18, 1e+19, 1e+20, 1e+21], "seebeck_coefficient_microvolt_per_K": {"300 K": [-551, -354, -172, -73], "600 K": [-670, -472, -281, -124], "900 K": [-734, -536, -340, -159]}, "seebeck_coefficient_with_scattering_by_density_of_states_microvolt_per_K": {"300 K": [-493, -297, -112, 25], "600 K": [-585, -387, -192, -29], "900 K": [-648, -450, -254, -75]}, "seebeck_coefficient_by_axis_microvolt_per_K": {"a": {"300 K": [-549, -352, -168, -57], "600 K": [-656, -458, -266, -105], "900 K": [-717, -519, -323, -141]}, "c": {"300 K": [-562, -366, -192, -111], "600 K": [-714, -517, -326, -162], "900 K": [-775, -576, -380, -192]}}, "conductivity_over_relaxation_time_1e18_per_ohm_m_s": {"300 K": [0.018, 0.18, 1.8, 11], "600 K": [0.013, 0.13, 1.2, 9.0], "900 K": [0.0092, 0.092, 0.89, 7.2]}, "conductivity_over_relaxation_time_by_axis_1e18_per_ohm_m_s": {"a": {"300 K": [0.022, 0.22, 2.2, 12], "600 K": [0.015, 0.15, 1.4, 9.2], "900 K": [0.0098, 0.097, 0.94, 7.1]}, "c": {"300 K": [0.01, 0.1, 1.0, 9.7], "600 K": [0.0094, 0.094, 0.93, 8.6], "900 K": [0.0081, 0.081, 0.81, 7.5]}}, "fermi_level_above_the_conduction_band_bottom_eV": {"300 K": [-0.1, -0.04, 0.03, 0.15], "600 K": [-0.27, -0.15, -0.03, 0.12], "900 K": [-0.48, -0.3, -0.12, 0.08]}, "conductivity_mass_in_electron_masses": {"300 K": [1.5, 1.5, 1.6, 2.5], "600 K": [2.1, 2.2, 2.3, 3.1], "900 K": [3.1, 3.1, 3.1, 3.9]}, "seebeck_mass_in_electron_masses": {"300 K": [1.6, 1.6, 1.6, 2.5], "600 K": [2.0, 2.0, 2.0, 2.3], "900 K": [2.2, 2.2, 2.2, 2.2]}, "highest_power_factor_over_relaxation_time_1e10_W_per_m_K2_s": {"300 K": 6.3, "600 K": 14, "900 K": 18}, "doping_at_that_power_factor_per_cm3": {"300 K": 7e+20, "600 K": 6e+20, "900 K": 8e+20}, "seebeck_coefficient_at_that_power_factor_microvolt_per_K": {"300 K": -86, "600 K": -156, "900 K": -178}, "with_a_coefficient_of_at_least_100_microvolt_per_K": {"highest_power_factor_over_relaxation_time_1e10_W_per_m_K2_s": {"300 K": 6.1}, "doping_at_that_power_factor_per_cm3": {"300 K": 4e+20}, "seebeck_coefficient_at_that_power_factor_microvolt_per_K": {"300 K": -101}}, "gap_of_these_bands_eV": 5.11}, "structure": {"cell": {"a": 9.559, "c": 6.564}, "sites": [["Tl", "2a", 0, 0, 0], ["Sb", "8g", 0.0218, 0.3003, 0.4958], ["F", "2c", 0, 0.5, 0.25], ["F", "8g", 0.0736, 0.8489, 0.6542], ["F", "8g", 0.0813, 0.3676, 0.904], ["F", "8g", 0.0993, 0.7653, 0.2774]], "relaxed_in": "r²SCAN", "starting_structure": "a measured one from the Crystallography Open Database"}, "ground_state": {"method": "r²SCAN", "program": "dft", "energy_above_hull_meV_per_atom": 0, "magnetic_order": "none"}, "notes_on_the_results": {"notes": ["The bands have a gap of 5.11 eV, against a gap of 5.20 eV without spin–orbit coupling.", "Within 0.3 eV of their bottom, the conduction bands have minima at the zone-boundary point k = (1, 0, 0) (one valley), at the zone-boundary point k = (0.5, 0.5, 0.5) (2 valleys, in one spin–orbit branch, 0.14 eV higher), at the zone-boundary point k = (0.5, 0, 0.5) (4 valleys, in one spin–orbit branch, 0.19 eV higher), at the zone-boundary point k = (0.5, 0.5, 0.5) (one valley, in one spin–orbit branch, 0.27 eV higher) and further off at other points. Here k is in the reciprocal axes of the conventional cell. Valleys with a barrier of under 15 meV between them count as one. Where the coupling parts the spins, a valley that is named for a point may lie beside it.", "The highest power factor is sought among the dopings of 10¹⁷ to 10²¹ per cm³ that give the coefficient the carriers' own sign, and leave the Fermi level within 0.5 eV of the gap. At 300 K its coefficient is under 100 μV/K in size, so the carriers' own conduction of heat would leave a poor thermoelectric."]}, "run_times": {"this_property": ["r²SCAN+SOC single point with band energies, 2 runs (18 atoms, 32 k-points): 33 s (bands at 28 k-points) and 1.7 min (bands at 81 k-points) on 16 vCPUs (Intel Xeon).", "BoltzTraP2, band interpolation and Boltzmann transport (18 atoms, 22 bands, 69 irreducible k-points): 6 s on 4 vCPUs (AMD EPYC).", "BoltzTraP2, band interpolation and search for valleys (18 atoms, 22 bands, 69 irreducible k-points): 3 s on 4 vCPUs (AMD EPYC).", "Together these used 36 vCPU-minutes."]}}